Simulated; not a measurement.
{"formula": "Tl2MnCrF6", "space_group": "I4/mmm", "property": "refractive index and optical absorption", "method": {"name": "r²SCAN+U by independent particles, moved to HSE06's gap, without excitons, local fields, phonons or spin–orbit coupling", "program": "dft", "known_error": "We have no test on magnets, and in our tests on 54 other crystals with direct gaps over 1.2 eV, it missed the refractive index measured below the gap by 3% on average."}, "notes": ["In a magnet one shift for all transitions is crude, and those within an ion's own shell, which colour many such crystals, are missing. If p, d or f levels of Tl form a band edge, spin–orbit coupling mixes them, which can brighten a weak or forbidden transition, though not one that parity forbids, and can shrink the spread between polarisations.", "Spin–orbit coupling, which is left out, narrows the band gap by an estimated 0.16 eV, and may move the onsets by as much.", "The onsets share the error of HSE06's gap. In our tests on 44 magnetic insulators of 3d metals, HSE06 missed the measured gap, mostly an edge of absorption, by 0.7 eV on average, and was usually too wide.", "The remaining notes are on the crystal's structure and ground state.", "In our tests on five chlorides and bromides, the gap in r²SCAN with a U was up to 1.5 eV too narrow. We have tested no fluoride, whose gap may be several eV too narrow.", "With spin–orbit coupling a gap in r²SCAN+U is usually too narrow, so it needn't be nearer the real one than the gap without.", "r²SCAN+U can choose the wrong magnetic order, or give one to a crystal that really has none."], "structure": {"cell": {"a": 5.837, "c": 9.017}, "sites": [["Tl", "4d", 0, 0.5, 0.25], ["Mn", "2a", 0, 0, 0], ["Cr", "2b", 0, 0, 0.5], ["F", "4e", 0, 0, 0.2301], ["F", "8h", 0.2587, 0.2587, 0]], "relaxed_in": "r²SCAN+U (U = 1.7 eV on Mn and 1 eV on Cr)", "starting_structure": "a calculated one from the Alexandria database"}, "values": {"refractive_index_at_long_wavelengths": 1.79, "electronic_permittivity": 3.2, "refractive_index_at_589_nm": 1.83, "refractive_index_at_589_nm_by_polarisation": {"across c": 1.83, "along c": 1.82}, "birefringence_at_long_wavelengths": 0.013, "birefringence_at_589_nm": 0.01, "abbe_number": null, "onset_of_direct_absorption_at_1_per_μm_eV": 3.29, "onset_above_band_gap_eV": 0.73, "onset_of_direct_absorption_at_10_per_μm_eV": 5.51, "direct_absorption_at_589_nm_per_μm": 0, "efficiency_of_an_ideal_solar_cell_0.5_μm_thick_by_direct_absorption_percent": 2.2}, "ground_state": {"method": "r²SCAN+U", "program": "dft", "energy_above_hull_meV_per_atom": 25, "magnetic_order": "antiferromagnetic"}, "notes_on_the_results": {"notes": ["Every transition is moved up by 1.19 eV, which makes the least direct gap 2.68 eV, as in HSE06. The band gap in HSE06 is 2.56 eV, and without phonons nothing is absorbed between the two.", "The transition across r²SCAN+U's least direct gap is forbidden or nearly so: its Kane energy 2|p|²/m is under 0.01 eV. The first transition at that point whose mean Kane energy is 1 eV or more lies 2.78 eV higher.", "Direct absorption that is under 1 per μm, but can still matter in a thick piece, begins at the least direct gap of 2.68 eV.", "Some polarisation reaches 1 per μm at 3.26 eV, and at 3.36 eV all of them do, a spread of 0.10 eV. By axis, it is first reached at 3.36 eV across c and 3.26 eV along c.", "Up to 10 eV, the mean ε₂, smoothed by 0.1 eV, has peaks of 0.37 at 4.2 eV and 3.7 at 7.6 eV.", "The mean index rises by 0.0314 from 656 to 486 nm, for an Abbe number of 26.4, which doesn't count, since the crystal absorbs at or near those wavelengths.", "Sunlight (AM1.5G) offers 5.5 mA/cm² above the band gap of 2.56 eV, of which a film 500 nm thick on a mirror, with no reflection at its front, absorbs 1.1 by direct transitions. With only the radiative loss of a perfect absorber with that gap, a film's efficiency would be 2.2%."]}, "run_times": {"this_property": ["HSE06 single point (20 atoms, 32 k-points, spin-polarised): 42 s on 16 vCPUs (Intel Xeon).", "r²SCAN+U single point with independent-particle optics (20 atoms, 128 k-points, 181 bands, k·p interpolation between the k-points, spin-polarised): 1.7 min on 16 vCPUs (Intel Xeon).", "r²SCAN+U single point with independent-particle optics (20 atoms, 128 k-points, 1 k-point for the optics, 47 empty bands, spin-polarised): 34 s on 16 vCPUs (Intel Xeon).", "Together these used 47 vCPU-minutes."]}}